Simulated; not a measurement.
{"formula": "AgGa6Al2", "space_group": "P-6m2", "property": "orbital make-up of the electronic states", "method": {"name": "r²SCAN, with Löwdin's projections of the states", "program": "our DFT code", "known_error": "In our tests on 61 crystals, our DFT code and VASP agreed within 0.05 eV on a centre and 1 point on a share nine times in ten, but another choice of orbitals often changes a share by 10 to 60% of itself, and typically moves a centre by 0.1 eV, or by 0.3 for an early metal's d and 0.7 for a metal's p."}, "notes": ["Our DFT code projects the states on free atoms' orbitals, made orthogonal by Löwdin's method, and our own script averages over energy, so counts and shares are approximate.", "A shell's centre is the mean energy of the middle 80% of its filled states, over all its element's atoms, and its marks are the means around their 10% and 90% points. Its count includes its share of the bonds, so a formally empty shell has one too.", "Energies are from the Fermi level, and states are counted down to −12 eV, or −17 for Ga 4s, Ga 4p and Al 3p. A shell may have gaps between its marks, so its centre is a mean and needn't be a level. Weight in a distant band can pull a mark far out, and the centre too.", "Densities of states are of both spins, and are converged to about 5%, except beside narrow peaks and in dips. Those at the Fermi level are averaged over about 0.1 eV, so beside a steep edge they take in its tail.", "The rest of the states lies in shells that aren't named, such as most elements' outer s, or in no orbital, as between the atoms. Most metals' empty p shells aren't projected on, so their neighbours' counts and shares take in part of that weight."], "structure": {"cell": {"a": 2.893, "c": 21.469}, "sites": [["Ag", "1a", 0, 0, 0], ["Ga", "2g", 0, 0, 0.2232], ["Ga", "2g", 0, 0, 0.4388], ["Ga", "2h", "1/3", "2/3", 0.1105], ["Al", "2h", "1/3", "2/3", 0.3325]], "relaxed_in": "r²SCAN", "starting_structure": "a calculated one from the Alexandria database"}, "values": {"filled_shells": {"Ag 4d": {"electrons_per_atom": 9.8, "centre_eV": -5.25, "lower_mark_eV": -6.5, "upper_mark_eV": -3.9}, "Ga 4s": {"electrons_per_atom": 1.2, "centre_eV": -5.38, "lower_mark_eV": -10.1, "upper_mark_eV": -1.1}, "Ga 4p": {"electrons_per_atom": 1.9, "centre_eV": -4.4, "lower_mark_eV": -9.3, "upper_mark_eV": -0.7}, "Al 3p": {"electrons_per_atom": 1.9, "centre_eV": -4.68, "lower_mark_eV": -9.5, "upper_mark_eV": -0.8}}, "states_at_the_fermi_level_per_eV_per_atom": 0.4, "mean_states_per_eV_per_atom_in_ranges_from_the_fermi_level": {"−1.5 to 0 eV": 0.35, "−0.3 to 0 eV": 0.37, "0 to 0.3 eV": 0.36, "0 to 1.5 eV": 0.38}, "shares_at_the_fermi_level_percent": {"Ga 4p": 49, "Ga 4s": 21, "Al 3p": 14, "Ag 4d": 2, "the rest": 15}, "states_at_the_fermi_level_per_eV_per_atom_of_its_element": {"Ag 4d": 0.063, "Ga 4s": 0.12, "Ga 4p": 0.29, "Al 3p": 0.25}}, "ground_state": {"method": "r²SCAN", "program": "our DFT code", "energy_above_hull_meV_per_atom": 124, "magnetic_order": "none"}, "notes_on_the_results": {"notes": ["Within 1.5 eV of the Fermi level the density of states, per eV and atom and averaged over about 0.1 eV, is highest (0.42) at +1.10 eV. Within 1.5 eV of the Fermi level it is lowest (0.32) at −1.00 eV."]}, "run_times": {"this_property": ["Our DFT code, r²SCAN single point with density of states (9 atoms, 588 k-points, 2,028-point k-mesh for the density of states): 19 s on 16 vCPUs (AMD EPYC)."]}}